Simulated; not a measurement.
{"formula": "Rb4PbBr6", "space_group": "R-3c", "property": "electric field gradients and quadrupole couplings", "method": {"name": "r²SCAN+rVV10", "program": "dft", "known_error": "In our tests on 74 crystals, 83 quadrupole couplings of various elements lay typically 10% from the measured ones, and within 25% four times in five, though small ones can be far off."}, "notes": ["The gradients are for atoms at rest. Vzz is the tensor's principal value of largest size. A coupling is the size of eQVzz/h, for the isotope's tabulated quadrupole moment Q (Stone, IAEA, INDC(NDS)-0833, 2021). A site's number counts its element's sites in the structure's order.", "Spin–orbit coupling is left out, which can move the gradients at and beside Pb. In our tests it moved some heavy elements' by next to nothing, and Bi's in Bi₂Se₃ by over half.", "We haven't compared a gradient at Pb with measurement, so the known error doesn't cover it.", "The remaining notes are on the crystal's structure and ground state.", "Without spin–orbit coupling, the gap in r²SCAN+rVV10 of a halide of Tl or Pb is typically about 10% too narrow.", "With spin–orbit coupling a gap in r²SCAN+rVV10 is usually too narrow, so it needn't be nearer the real one than the gap without."], "values": {"sites": {"Rb1": {"Vzz_1e21_V_per_m2": -2.8, "asymmetry": 0.0, "isotope": "87Rb", "quadrupole_coupling_size_MHz": 9.05, "highest_NQR_line_MHz": 4.52}, "Rb2": {"Vzz_1e21_V_per_m2": -1.0, "asymmetry": 0.51, "isotope": "87Rb", "quadrupole_coupling_size_MHz": 3.23, "highest_NQR_line_MHz": 1.68}, "Pb": {"Vzz_1e21_V_per_m2": -1.31, "asymmetry": 0.0}, "Br": {"Vzz_1e21_V_per_m2": 9.56, "asymmetry": 0.28, "Vzz_axis": "towards a neighbouring Pb", "isotope": "79Br", "quadrupole_coupling_size_MHz": 71.4, "highest_NQR_line_MHz": 36.1}}}, "structure": {"cell": {"a": 13.19, "c": 16.374}, "sites": [["Rb", "6a", 0, 0, 0.25], ["Rb", "18e", 0.3823, 0, 0.25], ["Pb", "6b", 0, 0, 0], ["Br", "36f", 0.0338, 0.2004, 0.3931]], "relaxed_in": "r²SCAN+rVV10", "starting_structure": "a measured one from the Crystallography Open Database"}, "ground_state": {"method": "r²SCAN+rVV10", "program": "dft", "energy_above_hull_meV_per_atom": 0, "magnetic_order": "none"}, "notes_on_the_results": {"notes": ["By Löwdin's projections, Br's p orbital along the axis of Vzz holds 1.79 electrons, and the two across it 1.93 each on average. These counts move charge from anions to cations, so they compare only between sites with like neighbours, and to about 0.03 electron. In our tests an imbalance of under 0.2 electron followed the gradient poorly."]}, "run_times": {"this_property": ["r²SCAN+rVV10 single point with electric field gradients (22 atoms, 54 k-points): 12 s on 16 vCPUs (AMD EPYC).", "r²SCAN+rVV10 single point (22 atoms, 54 k-points): 16 s on 16 vCPUs (AMD EPYC).", "Together these used 7.5 vCPU-minutes."]}}